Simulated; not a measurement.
{"formula": "Zr3RhS", "space_group": "Cmcm", "property": "electric field gradients and quadrupole couplings", "method": {"name": "r²SCAN", "program": "dft", "known_error": "In our tests on 74 crystals, 83 quadrupole couplings of various elements lay typically 10% from the measured ones, and within 25% four times in five, though small ones can be far off."}, "notes": ["The gradients are for atoms at rest. Vzz is the tensor's principal value of largest size. A coupling is the size of eQVzz/h, for the isotope's tabulated quadrupole moment Q (Stone, IAEA, INDC(NDS)-0833, 2021). A site's number counts its element's sites in the structure's order."], "caution": "Some of these results are doubtful; see the notes after them.", "structure": {"cell": {"a": 3.503, "b": 11.843, "c": 9.451}, "sites": [["Zr", "4c", 0, 0.0738, 0.25], ["Zr", "8f", 0, 0.3509, 0.0736], ["Rh", "4c", 0, 0.7462, 0.25], ["S", "4a", 0, 0, 0]], "relaxed_in": "r²SCAN", "starting_structure": "a calculated one from the Open Quantum Materials Database"}, "values": {"sites": {"Zr1": {"Vzz_1e21_V_per_m2": 2.01, "asymmetry": 0.8, "isotope": "91Zr", "quadrupole_coupling_size_MHz": 8.57, "highest_NQR_line_MHz": 2.34}, "Zr2": {"Vzz_1e21_V_per_m2": -1.71, "asymmetry": 0.93, "isotope": "91Zr", "quadrupole_coupling_size_MHz": 7.26, "highest_NQR_line_MHz": 1.94}, "Rh": {"Vzz_1e21_V_per_m2": 12.3, "asymmetry": 0.76}, "S": {"Vzz_1e21_V_per_m2": 0.9, "asymmetry": 0.37, "Vzz_axis": "along a", "isotope": "33S", "quadrupole_coupling_size_MHz": 1.52, "highest_NQR_line_MHz": 0.775}}}, "ground_state": {"method": "r²SCAN", "program": "dft", "energy_above_hull_meV_per_atom": 0, "magnetic_order": "none"}, "notes_on_the_results": {"notes": ["By Löwdin's projections, S's p orbital along the axis of Vzz holds 1.53 electrons, and the two across it 1.52 each on average. These counts move charge from anions to cations, so they compare only between sites with like neighbours, and to about 0.03 electron. In our tests an imbalance of under 0.2 electron followed the gradient poorly.", "At Zr1, Zr2 and Rh, a coarser mesh of k-points may change the gradient by up to a quarter, or by 0.04 × 10²¹ V/m² where it is small.", "Where the asymmetry is near 1, Vzz's sign and axis say little."]}, "run_times": {"this_property": ["r²SCAN single point with electric field gradients, 2 runs (10 atoms): 13 s (960 k-points) and 24 s (2,304 k-points) on 16 vCPUs (AMD EPYC).", "r²SCAN single point (10 atoms, 450 k-points): 33 s on 4 vCPUs (AMD EPYC).", "Together these used 12 vCPU-minutes."]}}